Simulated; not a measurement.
{"material": "amorphous Al₇₁Si₂₉ oxynitride with 17% N", "family": "silicate glasses and oxynitrides", "design": {"base": "Al", "second": "Si", "second_percent": 29, "third": null, "third_percent": 0, "fourth": null, "fourth_percent": 0, "nitrogen": 17}, "nominal_atomic_percent": {"Al": 28.22, "N": 10.24, "O": 50.01, "Si": 11.53}, "method": "One cell of this glass, which learned potentials quenched from the melt and DFT then relaxed. One cell's values scatter about the glass's. Springs kept the hot anions from pairing. So fast a quench leaves more disorder than a real glass has, and the composition may really crystallise or unmix. VASP then calculated the cells in r²SCAN+rVV10 at one k-point, without spin. A cell counts as relaxed if no force is over 0.15 eV/Å. A learned potential proposes how the ions follow a strain or a field, and directions in which it slides are pinned. That can leave one cell's modulus a fifth too high. The moduli are Voigt's averages, an upper bound. Neighbours are counted within 1.32 times the cation's usual distance to its three nearest anions, and their means are over the cations. The mean bond length averages each kind of bond's median. The formation energy is from the elements' crystals and molecules, whose runs had their own cutoff and k-meshes, with no correction. The electrons' responses are plain r²SCAN's. The spectrum is of independent electrons on a finer mesh, with the empty bands raised by HSE06's shift. Tauc's line is fitted where α is 30,000 to 200,000 per cm, and no gap is given where it ends well below the cells' lowest transitions. The index is at 633 nm, from ε∞ in a finite field, with that spectrum's dispersion.", "check_against_measurements": {"summary": "Against measurements on dense films and bulk glasses of oxides and oxynitrides, this method's mean error, and its root-mean-square error in a change, were: density 1% low and 5% (45 cases); Young's modulus 18% low and 21% (29 cases); index 1% high and 3% (34 cases); dielectric constant κ 3% low and 37% (76 cases); Tauc gap 13% low and 23% (31 cases, and 1 with no value). Over amorphous materials of all sorts, they were 1% high and 2% for 50 bond lengths, and 1% high and 13% for 53 coordination numbers. No formation energy or thermal conductivity was compared.", "properties": {"density": {"bar": "met", "least_change_taken_as_resolved": "12%"}, "Young's modulus": {"bar": "missed, with an error in a change of 21% (23% among films), against a bar of 11% and 64% for predicting no change", "least_change_taken_as_resolved": "26%"}, "refractive index": {"bar": "missed, with an error in a change of 4.1% among films, against a bar of 3.5% and 19% for predicting no change", "least_change_taken_as_resolved": "7%"}, "dielectric constant κ": {"bar": "missed, with an error in a change of 37% (45% among films), against a bar of 15% and 90% for predicting no change", "least_change_taken_as_resolved": "57%"}, "Tauc gap": {"bar": "missed, with an error in a change of 23%, against a bar of 9% and 39% for predicting no change", "least_change_taken_as_resolved": "26%"}, "mean bond length": {"bar": "missed, with an error in a change of 2.7% among films, against a bar of 2% and 22% for predicting no change", "least_change_taken_as_resolved": "4%"}, "mean coordination number": {"bar": "missed, with an error in a change of 13% (15% among films), against a bar of 10% and 69% for predicting no change", "least_change_taken_as_resolved": "17%"}}}, "atoms_in_the_cell": {"Al": 28, "N": 10, "O": 49, "Si": 11}, "density_g_per_cm3": 2.994, "youngs_modulus_gpa": 162.762, "mean_coordination": 4.282, "mean_bond_length_angstrom": 1.779, "formation_energy_ev_per_atom": -2.761, "static_dielectric_constant": 7.218, "refractive_index": 1.71, "tauc_gap_ev": 5.402, "bulk_modulus_gpa": 121.772, "shear_modulus_gpa": 63.717, "electronic_dielectric_constant": 2.875, "hse06_gap_between_levels_at_gamma_ev": 4.32, "failures": [], "structure_from_the_learned_potential": {"cubic_cell_side_angstrom": 10.337, "positions_angstrom": {"Al": [[1.207, 8.442, 4.172], [5.975, 6.427, 9.333], [1.466, 3.065, 1.166], [5.875, 7.943, 4.465], [10.242, 3.132, 9.382], [3.885, 4.602, 7.626], [3.315, 6.907, 8.758], [2.957, 9.968, 7.893], [0.911, 5.987, 10.118], [8.369, 9.583, 7.075], [9.085, 1.351, 1.47], [9.463, 8.398, 9.541], [1.131, 7.094, 7.278], [1.288, 0.47, 0.253], [3.407, 2.035, 5.595], [8.846, 10.142, 3.82], [7.259, 3.077, 9.653], [8.901, 5.624, 8.26], [2.428, 2.123, 8.065], [7.129, 8.199, 1.383], [1.278, 4.364, 6.861], [9.304, 4.739, 5.235], [6.353, 0.887, 1.512], [3.714, 1.853, 2.233], [6.679, 5.106, 1.561], [0.008, 8.155, 1.666], [8.471, 7.521, 4.378], [4.481, 3.206, 0.04]], "N": [[5.138, 1.63, 5.949], [0.693, 4.017, 2.545], [10.246, 1.325, 5.225], [2.27, 5.685, 7.714], [10.235, 6.857, 8.868], [4.681, 0.042, 8.498], [2.434, 2.282, 3.961], [0.065, 1.884, 0.344], [7.164, 6.013, 8.08], [0.702, 2.735, 7.783]], "O": [[0.483, 9.229, 0.269], [6.996, 7.056, 5.519], [8.752, 8.203, 0.838], [4.462, 5.54, 9.088], [2.449, 8.3, 7.899], [1.047, 4.254, 10.149], [1.773, 8.092, 2.401], [2.914, 3.426, 6.557], [7.143, 7.863, 3.136], [6.553, 6.664, 0.671], [9.365, 5.985, 3.874], [2.606, 0.89, 6.701], [0.864, 4.292, 5.124], [8.727, 3.992, 9.191], [5.108, 5.2, 6.492], [1.847, 10.034, 4.227], [8.163, 8.686, 8.507], [6.262, 2.279, 8.501], [6.972, 0.204, 6.972], [5.333, 1.324, 3.148], [0.114, 6.34, 1.417], [8.885, 3.39, 4.101], [7.604, 1.936, 0.671], [0.881, 7.6, 5.619], [7.91, 0.115, 2.252], [8.593, 9.085, 5.309], [2.183, 1.19, 1.602], [7.649, 4.682, 5.781], [3.576, 9.181, 0.628], [2.357, 6.994, 10.337], [3.033, 4.961, 3.745], [5.599, 5.032, 2.908], [9.864, 0.125, 7.613], [4.433, 7.06, 4.332], [9.84, 8.57, 3.345], [4.875, 1.607, 0.796], [3.268, 3.432, 1.347], [4.884, 7.883, 9.224], [6.071, 4.057, 0.233], [2.132, 0.665, 9.1], [10.156, 0.863, 2.878], [6.113, 9.551, 0.645], [7.582, 1.128, 4.523], [3.989, 6.751, 1.889], [5.65, 9.605, 4.636], [3.637, 3.135, 8.85], [9.951, 5.257, 6.86], [8.668, 2.379, 6.704], [8.373, 4.739, 1.743]], "Si": [[2.964, 7.811, 1.299], [1.784, 3.946, 3.829], [6.644, 5.673, 6.504], [5.762, 1.06, 7.541], [4.862, 9.398, 9.868], [5.895, 0.828, 4.679], [8.708, 2.192, 5.09], [10.117, 1.555, 6.946], [4.278, 5.875, 3.265], [1.092, 1.083, 3.989], [9.762, 5.159, 2.408]]}}, "structure_relaxed_by_dft": {"cubic_cell_side_angstrom": 10.331, "positions_angstrom": {"Al": [[1.202, 8.427, 4.165], [5.959, 6.419, 9.348], [1.462, 3.056, 1.159], [5.879, 7.945, 4.477], [10.232, 3.123, 9.373], [3.878, 4.601, 7.623], [3.31, 6.898, 8.752], [2.958, 9.962, 7.88], [0.904, 5.978, 10.116], [8.368, 9.587, 7.064], [9.081, 1.32, 1.452], [9.448, 8.392, 9.537], [1.124, 7.094, 7.279], [1.298, 0.458, 0.251], [3.407, 2.042, 5.587], [8.818, 10.11, 3.788], [7.25, 3.084, 9.661], [8.891, 5.614, 8.259], [2.432, 2.125, 8.057], [7.123, 8.206, 1.394], [1.277, 4.37, 6.854], [9.303, 4.737, 5.236], [6.345, 0.887, 1.503], [3.711, 1.847, 2.231], [6.669, 5.113, 1.577], [0.002, 8.14, 1.662], [8.479, 7.512, 4.382], [4.475, 3.212, 0.043]], "N": [[5.145, 1.648, 5.939], [0.695, 4.01, 2.543], [10.27, 1.354, 5.216], [2.272, 5.689, 7.701], [10.223, 6.854, 8.862], [4.69, 0.036, 8.477], [2.44, 2.284, 3.954], [0.07, 1.872, 0.333], [7.152, 6.009, 8.093], [0.708, 2.741, 7.774]], "O": [[0.477, 9.221, 0.269], [6.998, 7.058, 5.528], [8.744, 8.171, 0.836], [4.453, 5.528, 9.092], [2.444, 8.298, 7.907], [1.047, 4.246, 10.135], [1.765, 8.08, 2.396], [2.91, 3.427, 6.556], [7.144, 7.857, 3.146], [6.53, 6.67, 0.69], [9.373, 5.984, 3.876], [2.613, 0.894, 6.694], [0.86, 4.289, 5.122], [8.72, 3.986, 9.191], [5.101, 5.192, 6.492], [1.848, 10.018, 4.205], [8.148, 8.717, 8.514], [6.273, 2.277, 8.499], [6.975, 0.216, 6.937], [5.336, 1.333, 3.136], [0.12, 6.33, 1.418], [8.87, 3.404, 4.093], [7.601, 1.936, 0.677], [0.871, 7.59, 5.617], [7.896, 0.079, 2.224], [8.597, 9.088, 5.305], [2.175, 1.181, 1.61], [7.648, 4.687, 5.787], [3.562, 9.173, 0.617], [2.36, 6.965, 0.006], [3.026, 4.971, 3.759], [5.598, 5.038, 2.936], [9.862, 0.135, 7.599], [4.425, 7.069, 4.369], [9.831, 8.549, 3.338], [4.865, 1.604, 0.785], [3.261, 3.427, 1.348], [4.876, 7.874, 9.22], [6.062, 4.059, 0.252], [2.143, 0.668, 9.094], [10.125, 0.852, 2.881], [6.1, 9.542, 0.646], [7.593, 1.123, 4.493], [3.995, 6.763, 1.916], [5.645, 9.609, 4.618], [3.641, 3.128, 8.842], [9.945, 5.251, 6.862], [8.668, 2.383, 6.682], [8.362, 4.752, 1.742]], "Si": [[2.959, 7.8, 1.295], [1.785, 3.942, 3.826], [6.639, 5.673, 6.514], [5.767, 1.066, 7.529], [4.859, 9.395, 9.856], [5.904, 0.84, 4.672], [8.722, 2.188, 5.066], [10.124, 1.565, 6.93], [4.276, 5.886, 3.293], [1.098, 1.079, 3.972], [9.76, 5.151, 2.414]]}}, "run_times": ["melt and quench on the learned potential PET-MAD-S 1.6 (with VASP's single points, to correct its pressure), 6 runs (98 to 103 atoms): 6,072 to 8,156 s each on 4 vCPUs (AMD EPYC).", "r²SCAN+rVV10 relaxation in VASP, 6 runs (98 to 103 atoms): 197 to 497 s each on 16 vCPUs (AMD EPYC, Intel Xeon).", "r²SCAN response to a field in VASP, 4 runs (98 to 103 atoms): 327 to 1,293 s each on 16 vCPUs (AMD EPYC, Intel Xeon).", "r²SCAN+rVV10 force constants in VASP, 4 runs (98 to 103 atoms): 349 to 757 s each on 16 vCPUs (AMD EPYC).", "r²SCAN+rVV10 elastic constants in VASP, 6 runs (98 to 103 atoms): 580 to 853 s each on 16 vCPUs (AMD EPYC, Intel Xeon).", "HSE06 levels in VASP, 4 runs (98 to 103 atoms): 124 to 142 s each on 16 vCPUs (AMD EPYC).", "r²SCAN optical spectrum in VASP, 4 runs (98 to 103 atoms): 367 to 632 s each on 16 vCPUs (AMD EPYC, Intel Xeon)."]}